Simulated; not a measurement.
{"formula": "BaSrAsH", "space_group": "P6_3mc", "property": "band gap", "method": {"name": "HSE06, without phonons or spin–orbit coupling, but for the values that name the coupling", "program": "dft", "known_error": "In our tests on 150 semiconductors to which it gave 1 to 4 eV, HSE06 missed the measured gap by 0.3 eV on average, and was up to about 1 eV too narrow in ionic ones."}, "notes": ["HSE06's band edges were sought on its k-mesh, at points where the ground state's bands lie at or near their edges, and where its own levels pointed to a narrower gap. So a place that symmetry doesn't fix is usually taken from those bands, and is only rough.", "Coordinates of k are in the reciprocal axes of the conventional cell."], "structure": {"cell": {"a": 5.133, "c": 10.468}, "sites": [["Ba", "2b", "1/3", "2/3", 0], ["Sr", "2a", 0, 0, 0.234], ["As", "2b", "1/3", "2/3", 0.6791], ["H", "2a", 0, 0, 0.4739]], "relaxed_in": "r²SCAN+rVV10", "starting_structure": "a calculated one from the Alexandria database"}, "values": {"band_gap_eV": 2.46, "gap_type": "indirect", "valence_top_at": "near k = (0.12, 0.12, 0)", "conduction_bottom_at": "near k = (0.37, 0.25, 0)", "least_direct_gap_eV": 2.65, "least_direct_gap_at": "M", "band_gap_with_spin_orbit_eV": 2.41}, "ground_state": {"method": "r²SCAN+rVV10", "program": "dft", "energy_above_hull_meV_per_atom": 74, "band_gap_eV": 2.02, "magnetic_order": "none"}, "notes_on_the_results": {"notes": ["The gap with spin–orbit coupling is HSE06's, less the 0.05 eV that the coupling takes from the gap in r²SCAN on this structure."]}, "run_times": {"this_property": ["HSE06 single point with band energies (8 atoms, 75 k-points, bands at 7 k-points): 12 s on 16 vCPUs (AMD EPYC).", "r²SCAN single point, 2 runs (8 atoms): 8 s (75 k-points) and 14 s (256 k-points) on 4 vCPUs (Intel Xeon).", "r²SCAN single point with band energies, 4 runs (8 atoms, 75 k-points): from 8 s (bands at 4 k-points) to 27 s (bands at 27 k-points) on 4 vCPUs (Intel Xeon), summing to 67 s.", "r²SCAN+SOC single point with band energies (8 atoms, 75 k-points, with a search for the band edges over many further k-points): 24 s on 16 vCPUs (Intel Xeon).", "Together these used 16 vCPU-minutes.", "Of these, the runs added for a study of the band edges with spin–orbit coupling (methods run: r²SCAN, r²SCAN+SOC) used 12 vCPU-minutes.", "A calculation may also rest on runs that weren't added for it."]}}